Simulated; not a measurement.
{"formula": "Fe5Ga2Si", "space_group": "I4/mmm", "property": "orbital make-up of the electronic states", "method": {"name": "r²SCAN, with Löwdin's projections of the states", "program": "our DFT code", "known_error": "In our tests on 61 crystals, our DFT code and VASP agreed within 0.05 eV on a centre and 1 point on a share nine times in ten, but another choice of orbitals often changes a share by 10 to 60% of itself, and typically moves a centre by 0.1 eV, or by 0.3 for an early metal's d and 0.7 for a metal's p."}, "notes": ["Our DFT code projects the states on free atoms' orbitals, made orthogonal by Löwdin's method, and our own script averages over energy, so counts and shares are approximate.", "A shell's centre is the mean energy of the middle 80% of its filled states, over all its element's atoms, and its marks are the means around their 10% and 90% points. Its count includes its share of the bonds, so a formally empty shell has one too.", "Energies are from the Fermi level, and states are counted down to −12 eV, or −17 for Ga 4s, Ga 4p and Si 3p. A shell may have gaps between its marks, so its centre is a mean and needn't be a level. Weight in a distant band can pull a mark far out, and the centre too.", "Densities of states are of both spins, and are converged to about 5%, except beside narrow peaks and in dips. Those at the Fermi level are averaged over about 0.1 eV, so beside a steep edge they take in its tail.", "The rest of the states lies in shells that aren't named, such as most elements' outer s, or in no orbital, as between the atoms. Most metals' empty p shells aren't projected on, so their neighbours' counts and shares take in part of that weight.", "The remaining notes are on the crystal's structure and ground state.", "r²SCAN puts the magnetic metals Cr, Fe and Co too low in energy beside many of their compounds, so one that has been made can seem unstable, most of all where that element is among its competing phases.", "r²SCAN can give a metal moments that are too large, or that the real one lacks, and can choose the wrong order."], "caution": "The crystal's structure or ground state is in some doubt; see the notes after the results.", "structure": {"cell": {"a": 3.634, "c": 14.821}, "sites": [["Fe", "2a", 0, 0, 0], ["Fe", "8g", 0, 0.5, 0.1213], ["Ga", "4e", 0, 0, 0.2464], ["Si", "2b", 0, 0, 0.5]], "relaxed_in": "r²SCAN", "starting_structure": "a calculated one from the Alexandria database"}, "values": {"filled_shells": {"Fe 3d": {"electrons_per_atom": 6.8, "centre_eV": -2.84, "lower_mark_eV": -4.9, "upper_mark_eV": -0.9}, "Ga 4s": {"electrons_per_atom": 1.0, "centre_eV": -7.84, "lower_mark_eV": -11.5, "upper_mark_eV": -3.2}, "Ga 4p": {"electrons_per_atom": 2.6, "centre_eV": -4.61, "lower_mark_eV": -9.5, "upper_mark_eV": -1.2}, "Si 3p": {"electrons_per_atom": 3.2, "centre_eV": -4.64, "lower_mark_eV": -6.9, "upper_mark_eV": -1.3}}, "states_at_the_fermi_level_per_eV_per_atom": 0.54, "mean_states_per_eV_per_atom_in_ranges_from_the_fermi_level": {"−1.5 to 0 eV": 0.65, "−0.3 to 0 eV": 0.53, "0 to 0.3 eV": 0.41, "0 to 1.5 eV": 0.7}, "shares_at_the_fermi_level_percent": {"Fe 3d": 75, "Si 3p": 8, "Ga 4p": 8, "Ga 4s": 2, "the rest": 8}, "states_at_the_fermi_level_per_eV_per_atom_of_its_element": {"Fe 3d": 0.65, "Ga 4s": 0.033, "Ga 4p": 0.17, "Si 3p": 0.37}}, "ground_state": {"method": "r²SCAN", "program": "our DFT code", "energy_above_hull_meV_per_atom": 46, "magnetic_order": "antiferromagnetic"}, "notes_on_the_results": {"notes": ["Within 1.5 eV of the Fermi level the density of states, per eV and atom and averaged over about 0.1 eV, is highest (1.12) at +1.30 eV. Within 1.5 eV of the Fermi level it is lowest (0.36) at +0.20 eV.", "The remaining notes are on the crystal's structure and ground state.", "The crystal's relaxation moved far from the starting structure."]}, "run_times": {"this_property": ["Our DFT code, r²SCAN single point with density of states (16 atoms, 300 k-points, 1,620-point k-mesh for the density of states, spin-polarised): 78 s on 16 vCPUs (AMD EPYC)."]}}